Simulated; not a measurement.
{"formula": "PbAlO(BO3)", "space_group": "Pnma", "property": "Seebeck coefficient against doping and temperature", "of": {"carriers": "holes"}, "method": {"name": "Boltzmann equation at a constant relaxation time, on HSE06's bands with spin–orbit coupling, as our own script fitted them to its levels and r²SCAN's", "program": "The DFT code and BoltzTraP2 26.3.1", "known_error": "In our only tests with gaps over 1 eV in r²SCAN, on three oxides and TiCoSb, whose gaps reach 2.2 eV, it fell short of all 14 measured coefficients, typically by a third. Our checks add no k-points between the lines that a note describes, so a value can occasionally be off by several times what they show, above all where many bands cross near an edge, as in a supercell."}, "notes": ["Each mass is that of one parabolic band with as many holes and the same conductivity or Seebeck coefficient.", "The values without an axis are for grains of all orientations side by side.", "While one sign of carrier conducts, the coefficient depends on how the relaxation time changes with energy, and not on its length. The second set of values has scattering in proportion to the density of states, which in doped crystals missed measurements by more, nearly always falling short, and sometimes had the wrong sign.", "The highest power factor is sought among the dopings of 10¹⁷ to 10²¹ per cm³ that give the coefficient the carriers' own sign, and leave the Fermi level within 0.5 eV of the gap.", "Doping only moves the Fermi level in the static crystal's bands, which is crude at 10²¹ per cm³. Phonon drag and polarons are left out, and whether the crystal can be so doped or so heated isn't calculated.", "The remaining notes are on the crystal's structure and ground state.", "The gap in r²SCAN is typically 20 to 30% too narrow, by our tests.", "With spin–orbit coupling a gap in r²SCAN is usually too narrow, so it needn't be nearer the real one than the gap without."], "structure": {"cell": {"a": 7.026, "b": 5.747, "c": 8.044}, "sites": [["Pb", "4c", 0.0688, 0.25, 0.362], ["Al", "4a", 0, 0, 0], ["B", "4c", 0.271, 0.25, 0.7571], ["O", "4c", 0.1642, 0.25, 0.9005], ["O", "4c", 0.4022, 0.25, 0.3888], ["O", "8d", 0.1729, 0.5437, 0.1842]], "relaxed_in": "r²SCAN", "starting_structure": "a measured one from the Crystallography Open Database"}, "values": {"net_doping_per_cm3": [1e+18, 1e+19, 1e+20, 1e+21], "seebeck_coefficient_microvolt_per_K": {"300 K": [528, 331, 149, 39], "600 K": [618, 420, 228, 76], "900 K": [671, 473, 278, 109]}, "seebeck_coefficient_with_scattering_by_density_of_states_microvolt_per_K": {"300 K": [482, 287, 111, 16], "600 K": [568, 370, 181, 36], "900 K": [617, 419, 225, 57]}, "seebeck_coefficient_by_axis_microvolt_per_K": {"a": {"300 K": [531, 334, 152, 38], "600 K": [621, 423, 231, 74], "900 K": [672, 474, 279, 107]}, "b": {"300 K": [null, null, 150, 40], "600 K": [620, 422, 230, 79], "900 K": [674, 476, 281, 114]}, "c": {"300 K": [526, 330, 148, 38], "600 K": [616, 418, 226, 76], "900 K": [669, 471, 276, 107]}}, "conductivity_over_relaxation_time_1e18_per_ohm_m_s": {"300 K": [0.023, 0.23, 2.3, 20], "600 K": [0.022, 0.22, 2.2, 19], "900 K": [0.021, 0.21, 2.0, 18]}, "conductivity_over_relaxation_time_by_axis_1e18_per_ohm_m_s": {"a": {"300 K": [0.013, 0.13, 1.3, 11], "600 K": [0.012, 0.12, 1.2, 11], "900 K": [0.012, 0.12, 1.1, 10]}, "b": {"300 K": [null, null, 1.8, 16], "600 K": [0.018, 0.18, 1.8, 16], "900 K": [0.017, 0.17, 1.7, 15]}, "c": {"300 K": [0.039, 0.39, 3.8, 32], "600 K": [0.036, 0.36, 3.6, 30], "900 K": [0.034, 0.34, 3.3, 28]}}, "fermi_level_below_the_valence_band_top_eV": {"300 K": [-0.09, -0.03, 0.05, 0.25], "600 K": [-0.24, -0.12, 0.01, 0.24], "900 K": [-0.42, -0.24, -0.05, 0.22]}, "conductivity_mass_in_electron_masses": {"300 K": [1.2, 1.2, 1.2, 1.4], "600 K": [1.3, 1.3, 1.3, 1.5], "900 K": [1.4, 1.4, 1.4, 1.6]}, "seebeck_mass_in_electron_masses": {"300 K": [1.3, 1.3, 1.3, 1.3], "600 K": [1.3, 1.3, 1.3, 1.3], "900 K": [1.3, 1.3, 1.3, 1.3]}, "highest_power_factor_over_relaxation_time_1e10_W_per_m_K2_s": {"300 K": 5.2, "600 K": 14, "900 K": 23}, "doping_at_that_power_factor_per_cm3": {"300 K": 1e+20, "600 K": 3e+20, "900 K": 5e+20}, "seebeck_coefficient_at_that_power_factor_microvolt_per_K": {"300 K": 136, "600 K": 140, "900 K": 151}, "gap_of_these_bands_eV": 3.86}, "ground_state": {"method": "r²SCAN", "program": "dft", "energy_above_hull_meV_per_atom": 0, "magnetic_order": "none"}, "notes_on_the_results": {"notes": ["The bands are r²SCAN's, corrected by a fit to HSE06's own levels at 36 k-points. Near the edges the fit misses a point that is left out of it by about 1 meV, on average.", "The bands have a gap of 3.86 eV, against a gap of 3.24 eV in r²SCAN with spin–orbit coupling.", "Within 0.3 eV of their top, the valence bands have maxima at Γ (one valley).", "The sums count the calculated bands' states within 1.2 eV of the band edges, with BoltzTraP2's limit on the Fermi function's argument (fd._FD_XMAX) set to 60. For the second set, our script finds the mean squared velocity at each energy in bins of 0.005 meV, on up to eight randomly shifted k-meshes.", "BoltzTraP2 interpolated the bands from 594 k-points that symmetry leaves distinct, and misses further points near the edges by about 1 meV. The crystal's lattice planes lie up to 8.0 Å apart, so each k-point near a band edge was put on a line of 12 across the zone, at right angles to those planes. As a check, the sums were repeated with lines of half as many, and with a Fourier series that is smoother from one line to the next, each time with other random shifts. That changes the given tables of Seebeck coefficients and conductivities by 4% or less, with a coefficient's size taken as at least 86 μV/K and at most 500. Any that it changes by over 5%, or doesn't give, is null, as is an axis's coefficient wherever its conductivity is. So is any mass or power factor that rests on one, or itself changes by over 10%, or whose best doping isn't settled."]}, "run_times": {"this_property": ["r²SCAN+SOC single point with band energies, 7 runs (28 atoms, 36 k-points): from 15 s (bands at 6 k-points) to 59 s (bands at 77 k-points) on 16 vCPUs (AMD EPYC), summing to 4.1 min.", "Gaussian-process model of a hybrid's correction to the bands, 3 runs: 1 s each on 4 vCPUs (Intel Xeon), summing to 3 s.", "HSE06+SOC single point with band energies, 3 runs (28 atoms, 12 k-points, light settings): from 63 s (bands at 9 k-points) to 79 s (bands at 12 k-points) on 32 vCPUs (AMD EPYC), summing to 3.6 min.", "r²SCAN+SOC single point with band energies, 4 runs (28 atoms, 36 k-points): from 41 s to 2.2 min (both of those: bands at 74 k-points) on 16 vCPUs (Intel Xeon), summing to 6.3 min.", "BoltzTraP2, band interpolation and Boltzmann transport, 3 runs (28 atoms, 8 bands): from 17 s to 18 s (both of those: 594 irreducible k-points) on 4 vCPUs (Intel Xeon), summing to 53 s.", "BoltzTraP2, band interpolation and search for valleys (28 atoms, 8 bands, 303 irreducible k-points): 3 s on 4 vCPUs (Intel Xeon).", "Together these used 4.8 vCPU-hours."]}}